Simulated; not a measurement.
{"formula": "PtS", "space_group": "P4_2/mmc", "property": "refractive index and optical absorption", "method": {"name": "r²SCAN by independent particles, moved to HSE06's gap, without excitons, local fields, phonons or spin–orbit coupling", "program": "dft", "known_error": "In our tests on 54 crystals with direct gaps over 1.2 eV, it missed the refractive index measured below the gap by 3% on average, while Abbe numbers were about a quarter too high, and absorption near the edge was often only half the measured."}, "notes": ["The onsets share the error of HSE06's gap. In our tests on nine compounds of Pd, Pt or Ir without moments, none an oxide, fluoride or chloride, HSE06 missed the measured gap by 0.3 eV on average, either way."], "caution": "Some of these results are doubtful; see the notes after them.", "values": {"refractive_index_at_long_wavelengths": 3.28, "electronic_permittivity": 10.7, "refractive_index_at_589_nm": 3.76, "refractive_index_at_589_nm_by_polarisation": {"across c": 3.44, "along c": 4.33}, "birefringence_at_long_wavelengths": 0.526, "birefringence_at_589_nm": 0.886, "abbe_number": null, "onset_of_direct_absorption_at_1_per_μm_eV": 2.13, "onset_above_band_gap_eV": 0.48, "onset_of_direct_absorption_at_10_per_μm_eV": 2.55, "direct_absorption_at_589_nm_per_μm": 0.95, "efficiency_of_an_ideal_solar_cell_0.5_μm_thick_by_direct_absorption_percent": 17.2}, "structure": {"cell": {"a": 3.495, "c": 6.112}, "sites": [["Pt", "2c", 0, 0.5, 0], ["S", "2e", 0, 0, 0.25]], "relaxed_in": "r²SCAN", "starting_structure": "a measured one from the Crystallography Open Database"}, "measured": ["The measured optical gap is 1.4 eV, at an unstated temperature, by diffuse reflectance, taken here to be of the form with space group P4_2/mmc (quoted by Nguyen-Manh et al., Molecular Simulation, 1999).", "A measured optical gap includes the effect of vibrations, which usually narrow it, by as much as 1 eV in the widest gaps. The exciton's binding lowers it too, and only some calculations include that. It can lie above a calculated one where the gap is indirect or forbidden, or where it is read from a Tauc plot, which depends on the kind of transition that is assumed."], "ground_state": {"method": "r²SCAN", "program": "dft", "energy_above_hull_meV_per_atom": 0, "magnetic_order": "none"}, "notes_on_the_results": {"notes": ["Every transition is moved up by 0.97 eV, which makes the least direct gap 1.76 eV, as in HSE06. The band gap in HSE06 is 1.66 eV, and without phonons nothing is absorbed between the two.", "The transition across r²SCAN's least direct gap, at M, is forbidden or nearly so: its Kane energy 2|p|²/m is under 0.01 eV. The first transition at that point whose mean Kane energy is 1 eV or more lies 0.91 eV higher.", "Direct absorption that is under 1 per μm, but can still matter in a thick piece, begins at the least direct gap of 1.76 eV.", "Some polarisation reaches 1 per μm at 1.93 eV, and at 2.57 eV all of them do, a spread of 0.64 eV. By axis, it is first reached at 2.57 eV across c and 1.93 eV along c.", "Up to 9 eV, the mean ε₂, smoothed, has peaks of 18 at 4.0 eV and 8.6 at 8.0 eV.", "Light of 589 nm lies above the direct gap, so the index there is the real part of a complex one, which we haven't tested and which can change fast with the wavelength. The mean index rises by 0.5411 from 656 to 486 nm, for an Abbe number of 5.1, which doesn't count, since the crystal absorbs at or near those wavelengths.", "Sunlight (AM1.5G) offers 23.8 mA/cm² above the band gap of 1.66 eV, of which a film 500 nm thick on a mirror, with no reflection at its front, absorbs 13.9. With only the radiative loss of a perfect absorber with that gap, a film's efficiency would be 17.2%. That is as uncertain as the absorption near the edge.", "The shift exceeds the gap that it corrects, so the strength of the absorption near the edge is uncertain. If p, d or f levels of Pt form a band edge, spin–orbit coupling mixes them, which can brighten a weak or forbidden transition, though not one that parity forbids, and can shrink the spread between polarisations.", "Spin–orbit coupling, which is left out, narrows the least direct gap by 0.10 eV, and may move the onsets by as much.", "The remaining notes are on the crystal's structure and ground state.", "Learned potentials relaxed some other structures of this formula and put them higher, and DFT didn't calculate them, so one may still be lower.", "At its size, the gap in r²SCAN is typically 20 to 40% too narrow, by our tests, and can be under half the real one."]}, "run_times": {"this_property": ["HSE06 single point with band energies (4 atoms, 216 k-points, bands at 2 k-points): 12 s on 16 vCPUs (AMD EPYC).", "r²SCAN single point with independent-particle optics, 2 runs (4 atoms, 392 k-points): 7 s (1 k-point for the optics, 17 empty bands) and 3.0 min (26 empty bands) on 4 vCPUs (AMD EPYC).", "Together these used 16 vCPU-minutes."]}}